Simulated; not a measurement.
{"formula": "CaCrNiAs2", "space_group": "I-4m2", "property": "magnetic ground state among collinear orders", "method": {"name": "r²SCAN", "program": "dft", "known_error": "On metals of V to Ni other than oxides and halides in our tests, it told rightly whether a magnet has a net moment or is an antiferromagnet in 82 of 96, made strong magnets' net moments 14% too large on average, and gave moments to 13 of 22 that have no magnetic order. Its competing phases and elements may have used any of our builds. Put on one zero, their energies agreed within 0.13 meV per atom in nine of ten, but about one magnetic run in fifty ended in another state."}, "notes": ["The moments are spins alone, and a site's is that within a sphere whose radius is about 0.4 of its atom's shortest bond.", "The polarisation is averaged over about 0.1 eV.", "Moments that are too large can reverse the polarisation's sign, as they do in iron.", "r²SCAN puts the magnetic metals Cr, Fe and Co too low in energy beside many of their compounds, so one that has been made can seem unstable, most of all where that element is among its competing phases.", "In our tests r²SCAN made most magnetic metals' net moments too large, a few by over half. A weak moment can be several times too large, and even a large one may not be real."], "caution": "Some of these results are doubtful; see the notes after them.", "structure": {"cell": {"a": 3.884, "c": 12.092}, "sites": [["Ca", "2a", 0, 0, 0], ["Cr", "2c", 0, 0.5, 0.25], ["Ni", "2d", 0, 0.5, 0.75], ["As", "4e", 0, 0, 0.3673]], "relaxed_in": "r²SCAN", "starting_structure": "a calculated one from the Alexandria database"}, "values": {"magnetic_order": "ferrimagnetic", "kind_of_order_is_decided_in_this_method": true, "net_moment_μB_per_formula_unit": 2.02, "magnetisation_T": 0.26, "site_moments_μB": {"Cr": 2.61, "Ni": -0.56, "As": -0.14}, "spin_polarisation_at_fermi_level_percent": 69, "list_of_orders": [{"order": "parallel spins on Cr with Ni opposed", "energy_meV_per_magnetic_atom": 0}, {"order": "spins opposed in none of the Cr–Cr pairs at 3.88 Å and half at 6.64 Å", "energy_meV_per_magnetic_atom": 6.5}, {"order": "spins opposed in none of the Cr–Cr pairs at 3.88 Å and all at 6.64 Å", "energy_meV_per_magnetic_atom": 16.7}, {"order": "spins opposed in half of the Cr–Cr pairs at 3.88 Å and half at 6.64 Å", "energy_meV_per_magnetic_atom": 60}, {"order": "spins opposed in all of the Cr–Cr pairs at 3.88 Å and half at 6.64 Å", "energy_meV_per_magnetic_atom": 177}]}, "ground_state": {"method": "r²SCAN", "program": "dft", "energy_above_hull_meV_per_atom": 38}, "notes_on_the_results": {"notes": ["By their coarse meshes of k-points, the list's energies can be several meV off.", "Spins are opposed in all of the Cr–Ni pairs at 2.75 Å and in none of the Cr–Cr pairs at 3.88 Å.", "This is the lowest state found from seven collinear starts. The list's distances and energies, per Cr or Ni atom, are from rougher runs with fewer k-points, on the structure relaxed from parallel spins. With the full k-points, and relaxed only where that promised a gain, the best other state whose large spins aren't parallel lies 5.5 meV per Cr or Ni atom higher. The list leaves out the state without moments, which lies at +402.", "The minority spin has a gap of 0.29 eV, with the Fermi level within 0.05 eV of its lower edge."]}}